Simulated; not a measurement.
{"formula": "La6Au2ON", "space_group": "P2_1/c", "property": "relaxed structure and formation energy", "method": {"name": "r²SCAN+rVV10", "program": "our DFT code"}, "notes": ["A learned potential took the relaxation's first steps, and DFT finished it. No distortion of lower symmetry was looked for, except any that an order of spins or orbitals brings, so the crystal may be unstable against one.", "The values with spin–orbit coupling rest on a further run, with no atom moved. All the others leave it out. In our tests on six compounds, our DFT code and VASP differed by 0.01 eV per atom on average in the coupling's effect on the formation energy.", "The hull is built from a list of measured and predicted phases of these elements, in the same method. Most of those were relaxed by a learned potential and then loosely by DFT, which in a few left the potential's cell as it was.", "In our tests the cohesive energies of 22 transition metals missed by 0.4 eV per atom on average, and a compound carries its elements' errors in proportion.", "The states at the Fermi level are averaged over about 0.1 eV.", "A label such as La1 counts that element's sites, in the structure's order.", "Our list of phases has no other structure of this formula, so none was compared."], "structure": {"cell": {"a": 6.881, "b": 7.269, "c": 12.192, "beta": 124.14}, "sites": [["La", "4e", 0.1541, 0.2051, 0.4507], ["La", "4e", 0.2529, 0.7088, 0.4519], ["La", "4e", 0.3563, 0.0218, 0.2528], ["Au", "4e", 0.2103, 0.0684, 0.7489], ["O", "2a", 0, 0, 0], ["N", "2d", 0.5, 0, 0.5]], "relaxed_in": "r²SCAN+rVV10", "before_relaxation": {"source": "a calculated one from the Alexandria database", "space_group": "P2_1/c", "cell": {"a": 6.899, "b": 7.35, "c": 12.257, "beta": 124.1}, "sites": [["La", "4e", 0.1535, 0.2036, 0.4526], ["La", "4e", 0.258, 0.7083, 0.4537], ["La", "4e", 0.3531, 0.0227, 0.2534], ["Au", "4e", 0.2091, 0.0701, 0.7493], ["O", "2a", 0, 0, 0], ["N", "2d", 0.5, 0, 0.5]]}}, "values": {"formation_energy_eV_per_atom": -1.334, "energy_above_hull_meV_per_atom": 11, "cohesive_energy_eV_per_atom": 5.4, "band_gap_eV": 0.0, "states_at_fermi_level_per_eV_per_atom": 0.62, "unenhanced_sommerfeld_coefficient_mJ_per_K2_per_mol_of_atoms": 1.46, "density_g_per_cm3": 8.27, "volume_Å3_per_atom": 25.24, "magnetic_order": "none", "formation_energy_with_spin_orbit_eV_per_atom": -1.35, "band_gap_with_spin_orbit_eV": 0.0, "states_at_fermi_level_with_spin_orbit_per_eV_per_atom": 0.62, "dimensions_of_bonding": 3, "is_polar": false, "nearest_neighbours_Å": {"La–N": 2.57, "La–O": 2.61, "La–Au": 3.05}, "neighbours": {"La1": "1 N at 2.58 Å, 1 O at 2.61 Å (N–La–O 150°), 3 Au (1 at 3.05, 1 at 3.16 and 1 at 3.57 Å) and 8 La at 3.61 to 3.74 Å", "La2": "1 N at 2.57 Å, 1 O at 2.61 Å (N–La–O 150°), 3 Au (1 at 3.08, 1 at 3.17 and 1 at 3.59 Å) and 8 La at 3.61 to 3.73 Å", "La3": "1 N at 2.60 Å, 1 O at 2.66 Å (N–La–O 148°), 2 Au at 3.06 and 3.14 Å and 8 La at 3.63 to 3.74 Å", "Au": "8 La (6 at 3.05 to 3.17 and 2 at 3.57 to 3.59 Å)", "O": "6 La (4 at 2.61 and 2 at 2.66 Å) [OLa₆ octahedron]", "N": "6 La (2 at 2.57, 2 at 2.58 and 2 at 2.60 Å) [NLa₆ octahedron]"}, "lowest_mixture_of_other_formulas": [{"formula": "La2Au", "space_group": "Pnma", "share_of_atoms": 0.6, "formation_energy_eV_per_atom": -0.61, "structure_is_from": "the Materials Project"}, {"formula": "La2ON", "space_group": "R-3m", "share_of_atoms": 0.4, "formation_energy_eV_per_atom": -2.445, "structure_is_from": "Alexandria"}], "energy_above_that_mixture_meV_per_atom": 11}, "notes_on_the_results": {"notes": ["The formation energy is relative to double hcp La, fcc Au, O₂ molecules and N₂ molecules.", "No lower state came from starting with parallel or opposed spins."], "on_the_method": {"known_error": "On compounds with a large volume per atom in our tests, it missed measured formation enthalpies by 0.06 eV per atom and volumes by 1.7% on average. Its competing phases and elements may have used any of our builds. Put on one zero, their energies agreed within 0.13 meV per atom in nine of ten, but about one magnetic run in fifty ended in another state."}}, "run_times": {"relaxation_and_ground_state": ["The learned potential PET-MAD, first guess at the structure, which DFT may not use (20 atoms): 11 s on 4 vCPUs (Intel Xeon).", "Our DFT code, r²SCAN+rVV10 single point, 14 runs (20 atoms): from 10 s (72 k-points, light settings) to 97 s (72 k-points, spin-polarised, light settings) on 16 vCPUs, summing to 11 min.", "Our DFT code, r²SCAN+rVV10 relaxation (20 atoms, 72 k-points, 7 steps): 76 s on 16 vCPUs (Intel Xeon).", "Our DFT code, r²SCAN+rVV10 single point with band energies (20 atoms, 96 k-points, bands at 160 k-points): 44 s on 16 vCPUs (AMD EPYC).", "Our DFT code, r²SCAN+rVV10 single point with density of states (20 atoms, 40 k-points, 320-point k-mesh for the density of states): 44 s on 16 vCPUs (Intel Xeon).", "Our DFT code, r²SCAN+rVV10+SOC single point with density of states (20 atoms, 40 k-points, 320-point k-mesh for the density of states): 2.1 min on 16 vCPUs (AMD EPYC).", "Together these used 4.3 vCPU-hours."]}}